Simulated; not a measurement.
{"formula": "As2Se3", "space_group": "C2/m", "property": "a dopant's or impurity's charge states, levels and formation energy", "of": {"defect": "B on As's site", "site": ["As", "4i", 0.2954, 0, 0.8623]}, "series": ["Guests on As's site in As2Se3 (C2/m)", "B on As's site in different crystals"], "results": {"r²SCAN+rVV10": {"method": {"name": "r²SCAN+rVV10 supercell at one k-point, searched from several starting structures in PBEsol, corrected for its size, and set against HSE06's band edges, with the energies of the states that are stable or nearly so from a larger supercell of 100 atoms at four k-points", "program": "VASP 6.6.1 for the supercells and the alignment of the band edges, and our DFT code for the host's permittivities, gap in HSE06 and competing phases, with our own scripts for the search, the relaxations and the size correction", "known_error": "As it's run here, against 16 measured levels of s and p elements on a site (12 in Si or Ge), this method was 0.09 eV off on average, or 7% of the gap (34% at worst), where guessing mid-gap is 31% off. That passed our mark. It gave no value for 2 more. For impurities of all sorts it missed our pass mark in Ge, since it lacked over a fifth of the levels and it often mistook the change from one guest to another: 29 levels were 24% of the gap off on average, and mostly too high. The tests of the method as it's run here weren't blind: the calculation, and our rules for which values count, were refined after results on those cases had been seen, though nothing was fitted to them. Formation energies were checked only for 8 interstitial 3d metals in Si, and were 0.43 eV (16%) from measured ones on average, and mostly too low.", "formation_energies": "They are VASP's, all shifted by under 0.01 eV, which is our DFT code's difference from it on single points at a charge of 0, each with its own elements. That is because VASP's PAW files here are lighter."}, "values": {"host_band_gap_in_HSE06_eV": 1.06, "stable_charges": [0, -2], "further_charges_may_be_stable": true, "transition_levels": [{"charges": "0/-2", "above_valence_band_eV": 0.82, "below_conduction_band_eV": 0.24}], "formation_energy_with_fermi_level_at_valence_band_top_eV": {"0": 0.79, "-1": 2.1, "-2": 2.42}, "formation_energy_with_fermi_level_in_mid_gap_eV": 0.79, "growth_for_these_energies": {"favours_the_defect": "most", "chemical_potentials_from_elements_at_0_K_eV": {"B": -0.44, "As": -0.26}, "in_equilibrium_with": ["solid BSe₂ from the Materials Project", "solid BSe from our own calculations"]}, "capture_of_a_carrier": {"check_of_the_relaxation_energy": {"method": "r²SCAN+rVV10 in VASP, on its own structures, corrected for each cell's size", "in_the_first_supercell_at_one_k_point_eV": 0.8, "in_100_atoms_with_four_k_points_eV": 0.58, "note": "If the defect's level is nearly degenerate, those four can hide a real Jahn–Teller distortion, and that cell's value may itself be too low."}, "doubt": "In r²SCAN+rVV10 a larger supercell with four k-points makes the relaxation energy 28% lower. If the defect's level is nearly degenerate, those four can hide a real Jahn–Teller distortion, and that cell's value may itself be too low. Neither cell's value is known to be right. This capture's own is the first cell's, so it and the distance, Huang–Rhys factor, barrier and emission that go with it can't be trusted. The zero-phonon line doesn't depend on it.", "charge_before": -1, "captures": "electron", "zero_phonon_line_eV": 0.74, "relaxation_energy_eV": 0.8, "mean_phonon_energy_meV": null, "huang_rhys_factor": null, "classical_barrier_to_nonradiative_capture_eV": null, "emission_peak_if_radiative_eV": null, "emission_width_at_300_K_eV": null}}, "bader_charges": {"method": "Bader's partition of r²SCAN+rVV10's density in our DFT code, on VASP's structures and spins, in units of e. They are usually much smaller than formal charges.", "by_the_cell's_charge": {"0": {"guest": 0.78, "atom_that_it_replaces": 0.66, "nearest_neighbours": [{"element": "Se", "count": 4, "mean_charge": -0.42, "in_the_perfect_crystal": -0.39}]}, "−2": {"guest": 0.74, "atom_that_it_replaces": 0.66, "nearest_neighbours": [{"element": "Se", "count": 4, "mean_charge": -0.47, "in_the_perfect_crystal": -0.41}]}}}, "second_code": {"method": "Our DFT code repeated the stable states in r²SCAN+rVV10 as single points on VASP's structures and spins, with its own PAW files and its own energies of the elements. It then searched each for a lower electronic state, with the spin free and the atoms held. The structures, the band edges, any change in a larger supercell and any hydrogen-like estimate are taken from the first calculation, so those aren't checked.", "levels_above_valence_band": {"(0/−2)": {"VASP_eV": 0.82, "dft_eV": 0.81, "difference_as_percent_of_the_gap": -0.7}}, "formation_energy_from_the_elements_in_mid_gap": {"VASP_eV": 0.61, "dft_eV": 0.61, "difference_as_percent": 0.2}, "search_by_charge": {"0": "It found no state more than 0.05 eV lower.", "−2": "It found no state more than 0.05 eV lower."}}}, "HSE06": {"method": {"name": "HSE06 supercell at one k-point, with the atoms relaxed from where r²SCAN+rVV10 left them after a search in PBEsol, and corrected for its size, with r²SCAN+rVV10's changes of energy in a larger supercell of 100 atoms at four k-points", "program": "Our DFT code, after the semilocal runs in VASP 6.6.1, with our own scripts for the search, the relaxations and the size correction", "known_error": "As it's run here, against 18 measured levels of s and p elements on a site (13 in Si or Ge), this method was 0.08 eV off on average, or 9% of the gap (36% at worst), and mostly too high, where guessing mid-gap is 32% off. That passed our mark. For impurities of all sorts it missed our pass mark in Ge, since it lacked over a fifth of the levels and it often mistook the change from one guest to another: 30 levels were 24% of the gap off on average, and mostly too high. The tests of the method as it's run here weren't blind: the calculation, and our rules for which values count, were refined after results on those cases had been seen, though nothing was fitted to them."}, "values": {"host_band_gap_eV": 1.02, "stable_charges": [0, -2], "further_charges_may_be_stable": true, "transition_levels": [{"charges": "0/-2", "above_valence_band_eV": 0.84, "below_conduction_band_eV": 0.18}]}}, "DD-RSH-CAM": {"method": {"name": "DD-RSH-CAM supercell at one k-point, with the atoms relaxed from where r²SCAN+rVV10 left them after a search in PBEsol, and corrected for its size, with r²SCAN+rVV10's changes of energy in a larger supercell of 100 atoms at four k-points", "program": "Our DFT code, after the semilocal runs in VASP 6.6.1, with our own scripts for the search, the relaxations and the size correction", "known_error": "As it's run here, against 16 measured levels of s and p elements on a site (13 in Si or Ge), this method was 0.10 eV off on average, or 10% of the gap (42% at worst), and mostly too high, where guessing mid-gap is 31% off. That passed our mark. It gave no value for 2 more. For impurities of all sorts it missed our pass mark in Ge, since it lacked over a fifth of the levels and it often mistook the change from one guest to another: 30 levels were 23% of the gap off on average, and mostly too high. The tests of the method as it's run here weren't blind: the calculation, and our rules for which values count, were refined after results on those cases had been seen, though nothing was fitted to them."}, "values": {"host_band_gap_eV": 0.94, "stable_charges": [0, -2], "further_charges_may_be_stable": true, "transition_levels": [{"charges": "0/-2", "above_valence_band_eV": 0.84, "below_conduction_band_eV": 0.09}]}}}, "agreement": "The functionals r²SCAN+rVV10, HSE06 and DD-RSH-CAM agree that this defect can turn negative (an acceptor level), and that it is stable at a charge of 0 and −2. A level counts here however deep it is, and needn't dope the crystal. Further charges may be stable in each. The one level that can be compared is (0/−2): r²SCAN+rVV10, HSE06 and DD-RSH-CAM put it 77%, 82% and 89% of the way up their gaps, and differ by 12% of the gap. These results aren't independent: the hybrids start from r²SCAN+rVV10's structures and spins, or from each other's, and try no other charge, and r²SCAN+rVV10 takes HSE06's band edges.", "formation_energy_from_the_elements_in_mid_gap": {"about": "The guest comes from its element at 0 K, and any atom that it replaces returns to its own, so no compound limits their chemical potentials. The Fermi level is in the middle of HSE06's gap, and each method has its own lowest charge there. The elements have r²SCAN's structures and magnetic orders in each method, but for weak moments and moves worth under 0.05 eV, and any change that r²SCAN found in a larger supercell is added in each. Unless it's noted otherwise, the r²SCAN and rev-vdW-DF2 values are VASP's, shifted by our DFT code's difference from it on single points in r²SCAN. The HSE06 value comes from the same code and supercells as its levels, with no dispersion forces. The rev-vdW-DF2 value comes from single points in VASP on r²SCAN's structures and spins, at each charge within 0.5 eV of the lowest in r²SCAN. HSE06's and rev-vdW-DF2's formation energies haven't been checked against measurements.", "r²SCAN+rVV10": {"program": "VASP, shifted towards our DFT code", "charge": 0, "energy_eV": 0.61}, "HSE06": {"program": "our DFT code", "charge": 0, "energy_eV": 0.32, "by_charge_with_fermi_level_at_valence_band_top_eV": {"0": 0.32, "−2": 2.0}}, "rev-vdW-DF2": {"program": "VASP, shifted towards our DFT code", "charge": 0, "energy_eV": 0.79}, "agreement": {"on_the_sign": "they agree", "spread_eV": 0.47, "spread_as_percent_of_the_mean_size": 82}}, "explaining_quantities": {"about": "These are for the first supercell, and the charges that came out stable, except those whose energy is only an estimate. Each functional relaxes from the last one's structure, and stops once it's predicted to gain under 8 meV more (16 in r²SCAN, after its first step), so distances may be a few hundredths of an Å off its own minimum, or still the last one's. One k-point can split bonds that should be equal, by as much as 6% for a soft centre in a narrow gap, and so a splitting of that size doesn't show a real distortion. A guest's move off its site may be false too. Orbitals are Kohn–Sham ones at the supercell's one k-point, which misses the band edges, and count from that functional's own valence-band top with no correction for the cell's charge, so they aren't transition levels. The nearest atoms needn't all be bonded.", "host_band_edges_on_r²SCAN+rVV10's_structure_with_the_mean_potentials_aligned": {"r²SCAN+rVV10": {"valence_band_top_eV": 0.0, "conduction_band_bottom_eV": 0.74}, "HSE06": {"valence_band_top_eV": -0.15, "conduction_band_bottom_eV": 0.91}}, "host_static_permittivity_in_r²SCAN_principal_values": [13.2, 77.5, 100.7], "r²SCAN+rVV10": {"moments_and_shares": "within VASP's atomic spheres", "nearest_atoms_of_the_replaced_atom_Å": {"Se": [2.53, 2.61, 2.62, 2.76, 2.76, 2.83]}, "by_charge": {"0": {"nearest_atoms_Å": {"Se": [2.06, 2.08, 2.08, 2.1], "As": [3.18, 3.18]}, "guest_off_its_site_Å": 0.79, "largest_move_of_a_host_atom_Å": 0.86, "the_cell's_moment_μB": 0, "highest_filled_orbital": {"eV": -0.24, "percent_on_the_guest": 0}, "lowest_empty_orbital": {"eV": 1.12, "percent_on_the_guest": 0}}, "-2": {"nearest_atoms_Å": {"Se": [2.05, 2.08, 2.1, 2.12], "As": [3.06, 3.24]}, "guest_off_its_site_Å": 0.79, "largest_move_of_a_host_atom_Å": 0.92, "the_cell's_moment_μB": 0, "highest_filled_orbital": {"eV": -0.16, "percent_on_the_guest": 0}, "lowest_empty_orbital": {"eV": 0.98, "percent_on_the_guest": 0}}}}, "HSE06": {"moments_and_shares": "Hirshfeld's and Voronoi's, in our DFT code", "nearest_atoms_of_the_replaced_atom_Å": {"Se": [2.5, 2.6, 2.6, 2.75, 2.75, 2.83]}, "by_charge": {"0": {"nearest_atoms_Å": {"Se": [2.05, 2.07, 2.07, 2.09], "As": [3.14, 3.14]}, "guest_off_its_site_Å": 0.81, "largest_move_of_a_host_atom_Å": 0.9, "the_cell's_moment_μB": 0, "highest_filled_orbital": {"eV": -0.27, "percent_on_the_guest": 1}, "lowest_empty_orbital": {"eV": 1.48, "percent_on_the_guest": 1}}, "-2": {"nearest_atoms_Å": {"Se": [2.04, 2.07, 2.08, 2.1], "As": [3.07, 3.23]}, "guest_off_its_site_Å": 0.83, "largest_move_of_a_host_atom_Å": 0.94, "the_cell's_moment_μB": 0, "highest_filled_orbital": {"eV": -0.2, "percent_on_the_guest": 1}, "lowest_empty_orbital": {"eV": 1.34, "percent_on_the_guest": 0}}}}, "DD-RSH-CAM": {"moments_and_shares": "Hirshfeld's and Voronoi's, in our DFT code", "nearest_atoms_of_the_replaced_atom_Å": {"Se": [2.51, 2.6, 2.6, 2.76, 2.76, 2.82]}, "by_charge": {"0": {"nearest_atoms_Å": {"Se": [2.05, 2.08, 2.08, 2.1], "As": [3.17, 3.17]}, "guest_off_its_site_Å": 0.83, "largest_move_of_a_host_atom_Å": 0.87, "the_cell's_moment_μB": 0, "highest_filled_orbital": {"eV": -0.26, "percent_on_the_guest": 1}, "lowest_empty_orbital": {"eV": 1.4, "percent_on_the_guest": 1}}, "-2": {"nearest_atoms_Å": {"Se": [2.04, 2.07, 2.09, 2.11], "As": [3.06, 3.23]}, "guest_off_its_site_Å": 0.8, "largest_move_of_a_host_atom_Å": 0.94, "the_cell's_moment_μB": 0, "highest_filled_orbital": {"eV": -0.18, "percent_on_the_guest": 1}, "lowest_empty_orbital": {"eV": 1.25, "percent_on_the_guest": 1}}}}}, "structure": {"host": {"relaxed_in": "r²SCAN+rVV10", "relaxed_by": "our DFT code", "cell": {"a": 13.681, "b": 3.733, "c": 9.505, "beta": 94.74}, "sites": [["As", "4i", 0.1153, 0, 0.4327], ["As", "4i", 0.2954, 0, 0.8623], ["Se", "4i", 0.131, 0, 0.966], ["Se", "4i", 0.2728, 0, 0.3345], ["Se", "4i", 0.4666, 0, 0.7111]], "starting_structure": "a measured one from the Crystallography Open Database"}, "defect_in_r²SCAN+rVV10": {"supercell_vectors_Å": [[-0.808, 0.0, 9.471], [6.841, -9.333, 0.016], [6.841, 9.333, 0.016]], "the_16_nearest_atoms_from_the_guest_by_charge_Å": {"0": [["Se", -2.06, 0.0, -0.01], ["Se", 0.55, -1.76, 0.97], ["Se", 0.55, 1.76, 0.97], ["Se", 1.23, 0.0, -1.71], ["As", -1.78, -1.84, 1.89], ["As", -1.78, 1.84, 1.89], ["Se", -1.52, -1.97, -2.72], ["Se", -1.52, 1.96, -2.72], ["Se", -1.14, 0.0, 3.81], ["As", -0.52, 3.89, -0.69], ["As", -0.52, -3.89, -0.7], ["As", 0.75, -1.89, -3.44], ["As", 0.76, 1.89, -3.44], ["Se", 2.38, 0.0, 3.25], ["Se", 4.11, 1.84, 0.35], ["Se", 4.1, -1.85, 0.35]], "-2": [["Se", 1.04, 1.68, 0.53], ["Se", -2.02, 0.27, 0.42], ["Se", -0.27, -0.94, -1.85], ["Se", 0.95, -1.45, 1.22], ["As", -1.32, -1.66, 2.21], ["As", -1.39, 2.09, 2.05], ["As", 0.24, -3.45, -0.45], ["Se", -0.48, 2.28, -2.73], ["Se", 2.99, 0.46, -2.19], ["As", 0.22, 3.71, -0.79], ["As", 1.78, -1.4, -3.11], ["Se", -2.11, -3.45, 0.39], ["Se", -0.68, 0.22, 4.0], ["Se", -2.0, 3.99, 0.32], ["As", 1.83, 2.21, -3.51], ["Se", 3.2, 0.26, 3.3]]}}}, "notes": {"on all the methods": ["Charges from 0 to −2 were calculated, in a supercell of 50 atoms whose images lie 9.5 Å apart. There, at one mean-value k-point, away from Γ, VASP relaxed 60 defect structures with PBEsol, and then, with r²SCAN+rVV10, the best at each charge that the defect held. A relaxation stops, often at its first step in the second functional, once it is predicted to gain under 4 meV more in the first or 8 meV in the second (16 after its first step), and that gain is counted. One that runs out of steps may have up to 50 meV left. The size correction (after Kumagai and Oba) uses a static permittivity of 13 to 101 by axis. Of the structures in PBEsol, 24 began from random distortions on the reported site, at charges of 0 and −2, and one of these came to no usable end. Where PBEsol left other forms near the best there, the lowest few were relaxed in r²SCAN+rVV10 too. Last, three in PBEsol began from the best structure of a nearby charge. That stage, with its finds carried to nearby charges, lowered the first supercell's own state by 0.41 eV at −2. Since the first supercell's size can decide between close structures, four more of them, at charges of 0 and −2, were relaxed in r²SCAN+rVV10 in a larger one too. No clearly lower state came of that. Each of two sites of As had its own search through the charges. The numbers here are for the site As2, on which the defect costs least in r²SCAN+rVV10, to within 0.05 eV, at a charge of 0.", "No run was made at a positive charge, since the search stops where PBEsol shows no level of the defect's own for more holes, so such a state isn't ruled out. That near the conduction-band bottom, and at so high a charge, (0/−2) may not lie in the gap at all, given the error of the correction for the cell's size.", "The levels on the other site are only for information, and are from r²SCAN+rVV10's energies in the first supercell, counted from HSE06's valence-band top. On As1 it costs 0.29 eV more in mid-gap, and has no level in the gap.", "Only the nearest neighbours are listed, so longer bonds may be left out.", "An element's sites are numbered in the order in which the structure lists them.", "Every value leaves out spin–orbit coupling, which in r²SCAN+rVV10 hardly changes the host's gap.", "The host was relaxed with its symmetry kept. On a coarser k-mesh that both codes took, VASP's gap with the supercell's PAW files differs from our DFT code's in HSE06 by −0.013 eV (−1.2%), and in DD-RSH-CAM by +0.009 eV (+0.9%).", "DD-RSH-CAM's share of exact exchange comes from the electronic permittivity in r²SCAN, and wasn't made self-consistent. Fitted to the screening in the random-phase approximation on r²SCAN's bands, its inverse range is 1.22 Å⁻¹.", "The search can still miss a lower structure. In 91 settled defects of a random sample, twelve further random starting structures at each charge that they held lowered the least energy at some Fermi level by over 0.1 eV in 11, in r²SCAN's first supercell. The median of those falls was 0.4 eV (17% of the gap), and the largest 1.9 eV. Counting unstable charges too, 27 of 424 states fell by over 0.1 eV. This record's values include no such further random structures.", "At a charge of −2, the stage with random starts replaced the search's earlier state, for a gain of under 0.5 eV. That earlier state may not have gone on to any larger supercell or hybrid, where it could be the lower. ", "To scale any error here, 0.1 eV is 9.4% of this crystal's gap in HSE06. The tests and other runs of ours that the methods' notes cite mostly used earlier builds of the programs."], "on r²SCAN+rVV10": ["Aligned by the mean electrostatic potential, HSE06's valence-band top lies 0.15 eV below r²SCAN+rVV10's, and its conduction-band bottom 0.17 eV above r²SCAN+rVV10's, whose gap is 0.74 eV with the supercell's settings. Unless it is said below, a deep level stays put while those edges move, so its depth changes by that edge's shift.", "With r²SCAN+rVV10, VASP also relaxed the states that are stable or nearly so in a larger supercell, of 100 atoms whose images lie 13.7 Å apart, and corrected them likewise. That changed their energies by +0.43 eV at 0, +0.16 eV at −1 and +0.36 eV at −2. In that cell they and the perfect crystal were last relaxed with four k-points in place of one, which by itself changed their energies by up to 0.03 eV. The results include those changes, while the structures and the relaxation that follows a capture are the first cell's. Any other charge takes the change of the nearest one that was repeated. Counting from the valence-band top, the first cell alone gave (0/−2) at 0.85 eV. A still larger cell might move the formation energy by up to as much again, either way.", "The level (0/−2) takes more than one electron at once (negative U), and there the charge −1 lies 0.49 eV higher.", "At a charge of −2, it has 4 Se at 2.05 to 2.12 Å, where As had 6 Se at 2.53 to 2.85 Å (of which 2 Se are now 3.59 to 3.73 Å away), and lies 0.8 Å off the site, and 2 Se atoms have moved 0.7 to 0.9 Å towards the defect's site. At a charge of 0, it has 4 Se at 2.06 to 2.10 Å, where As had 6 Se at 2.53 to 2.85 Å (of which 2 Se are now 3.69 Å away), and lies 0.8 Å off the site, and 2 Se atoms have moved 0.8 to 0.9 Å towards the defect's site.", "At a charge of −1 the defect can capture an electron from the conduction-band bottom, which frees 0.74 eV. The atoms then move, by 19.7 amu^½ Å in mass-weighted distance, and give 0.80 eV to phonons. Of that relaxation, 0.13 eV is the correction for the cell's size, mostly for the ions' polarisation beyond it. The motion and its forces are only those within the cell. Any error in HSE06's gap passes into these energies. So this capture's relaxation probably includes a step from one well to another, which one pair of parabolas doesn't describe, and no phonon energy, Huang–Rhys factor, barrier or width is given. This capture is at the level (−1/−2), 0.32 eV above the valence-band top and 0.74 eV below the conduction-band bottom. That isn't among the levels above, since the state at a charge of −1 misses being stable by 0.49 eV where it comes nearest. In that state, with one unpaired electron and 64% of the atoms' spin on two As and two Se, it has 3 Se at 1.94 to 1.98 Å, where As had 6 Se at 2.53 to 2.85 Å (of which 3 Se are now 3.55 to 3.68 Å away), and lies 1.2 Å off the site. With the atoms held, the captured electron's level lies near its band as the supercell's own run has that, which needn't be at the edge from which these energies count. So it may be mixed with that band's states, which would weaken the forces, and the phonons' energy, the Huang–Rhys factor and any emission's width aren't settled. In our tests of an earlier version of this method in GaN, emission peaks were 0.15 to 0.9 eV too low, or 4 to 26% of its gap. In r²SCAN+rVV10 a larger supercell with four k-points makes the relaxation energy 28% lower. If the defect's level is nearly degenerate, those four can hide a real Jahn–Teller distortion, and that cell's value may itself be too low. Neither cell's value is known to be right. This capture's own is the first cell's, so it and the distance, Huang–Rhys factor, barrier and emission that go with it can't be trusted. The zero-phonon line doesn't depend on it.", "The chemical potentials rest on energies at 0 K in r²SCAN+rVV10, by our DFT code, of the elements, the host and any competing phases, each relaxed within its symmetry and searched for lower magnetic states in small cells. Those phases were picked from lists of known and predicted crystals by earlier calculations and learned potentials' estimates, so one may have been missed. Unmeasured cells that seem to be only the host with a little of the guest weren't counted.", "The potentials depend on a compound of which our lists have no measured structure. If it isn't really so stable, the defect would usually cost less."], "on HSE06": ["Our DFT code then relaxed the perfect cell and three of the defect's structures in HSE06, on the same lattice but without dispersion forces. The perfect cell's atoms moved by up to 0.04 Å, which gained 0.10 eV, and the defect's structures were given the same moves beforehand. The valence-band top and the gap of 1.02 eV are HSE06's by our DFT code for the crystal's own cell, whose atoms were relaxed likewise, but on a k-mesh and with its symmetry kept. That narrowed the gap by 0.04 eV.", "At each structure's end our DFT code searched for a lower electronic state, with the net spin free. The atoms were held in that search, so it can miss a state that is lower only once they have moved. For the states that count it found none more than 0.03 eV lower.", "With r²SCAN+rVV10, VASP also relaxed the states that are stable or nearly so in a larger supercell, of 100 atoms whose images lie 13.7 Å apart, and corrected them likewise. That changed their energies by +0.43 eV at 0, +0.16 eV at −1 and +0.36 eV at −2. In that cell they and the perfect crystal were last relaxed with four k-points in place of one, which by itself changed their energies by up to 0.03 eV. HSE06 wasn't run in that cell, and its energies at those charges are given the same changes. Any other charge takes the change of the nearest one that was repeated.", "As the Fermi level rises through the gap, the defect's charge goes from 0 to −2. (0/−2) lies 0.84 eV above the valence-band top and 0.18 eV below the conduction-band bottom. It takes more than one electron at once (negative U), and there the charge −1 lies 0.68 eV higher. No positive state was found to be stable in the gap.", "Counting from the valence-band top, the study from r²SCAN+rVV10's energies, in HSE06's gap of 1.06 eV on r²SCAN's structure, has (0/−2) at 0.82 eV.", "At a charge of −2, it has 4 Se at 2.04 to 2.10 Å, where As had 6 Se at 2.50 to 2.84 Å (of which 2 Se are now 3.63 to 3.80 Å away), and lies 0.8 Å off the site, and 2 Se atoms have moved 0.7 to 0.9 Å towards the defect's site. At a charge of 0, it has 4 Se at 2.05 to 2.09 Å, where As had 6 Se at 2.50 to 2.84 Å (of which 2 Se are now 3.71 Å away), and lies 0.8 Å off the site, and 2 Se atoms have moved 0.8 to 0.9 Å towards the defect's site.", "The defect's own relaxation in HSE06 gained 0.12 eV at 0, 0.09 eV at −1 and 0.10 eV at −2."], "on DD-RSH-CAM": ["Our DFT code then relaxed the perfect cell and three of the defect's structures in DD-RSH-CAM, on the same lattice but without dispersion forces. The perfect cell's atoms moved by up to 0.04 Å, which gained 0.06 eV, and the defect's structures were given the same moves beforehand. The valence-band top and the gap of 0.94 eV are DD-RSH-CAM's by our DFT code for the crystal's own cell, whose atoms were relaxed likewise, but on a k-mesh and with its symmetry kept. That narrowed the gap by 0.02 eV. DD-RSH-CAM's share of exact exchange falls from 100% at short range to 6% at long range, which is the inverse of the crystal's electronic permittivity, and is half way between at 0.4 Å.", "At each structure's end our DFT code searched for a lower electronic state, with the net spin free. The atoms were held in that search, so it can miss a state that is lower only once they have moved. For the states that count it found none more than 0.03 eV lower.", "With r²SCAN+rVV10, VASP also relaxed the states that are stable or nearly so in a larger supercell, of 100 atoms whose images lie 13.7 Å apart, and corrected them likewise. That changed their energies by +0.43 eV at 0, +0.16 eV at −1 and +0.36 eV at −2. In that cell they and the perfect crystal were last relaxed with four k-points in place of one, which by itself changed their energies by up to 0.03 eV. DD-RSH-CAM wasn't run in that cell, and its energies at those charges are given the same changes. Any other charge takes the change of the nearest one that was repeated.", "As the Fermi level rises through the gap, the defect's charge goes from 0 to −2. (0/−2) lies 0.84 eV above the valence-band top and 0.09 eV below the conduction-band bottom. It takes more than one electron at once (negative U), and there the charge −1 lies 0.62 eV higher. No positive state was found to be stable in the gap.", "Counting from the valence-band top, the study from r²SCAN+rVV10's energies, in HSE06's gap of 1.1 eV, has (0/−2) at 0.82 eV. That puts (0/−2) 0.24 eV below HSE06's conduction-band bottom.", "At a charge of −2, it has 4 Se at 2.04 to 2.11 Å, where As had 6 Se at 2.51 to 2.84 Å (of which 2 Se are now 3.61 to 3.75 Å away), and lies 0.8 Å off the site, and one Se atom has moved 0.9 Å towards the defect's site. At a charge of 0, it has 4 Se at 2.05 to 2.10 Å, where As had 6 Se at 2.51 to 2.84 Å (of which 2 Se are now 3.72 Å away), and lies 0.8 Å off the site, and 2 Se atoms have moved 0.8 to 0.9 Å towards the defect's site.", "The defect's own relaxation in DD-RSH-CAM gained 0.06 eV at 0, 0.04 eV at −1 and 0.04 eV at −2."]}, "run_times": ["HSE06 single point, with a search for lower states, in our DFT code (50 atoms): 279 s on 8 vCPUs (Intel Xeon).", "HSE06 relaxation, with a search for lower states, in our DFT code, 5 runs (50 atoms): 223 to 1,000 s each on 8 vCPUs (AMD EPYC, Intel Xeon).", "HSE06 band edges of the host in our DFT code (10 atoms): 22 s on 16 vCPUs (AMD EPYC).", "HSE06 relaxation of the host's own cell in our DFT code (10 atoms): 69 s on 8 vCPUs (AMD EPYC).", "HSE06 band edges of the host in our DFT code (10 atoms): 39 s on 8 vCPUs (AMD EPYC).", "DD-RSH-CAM single point, with a search for lower states, in our DFT code (50 atoms): 342 s on 8 vCPUs (Intel Xeon).", "DD-RSH-CAM relaxation, with a search for lower states, in our DFT code, 4 runs (50 atoms): 201 to 1,032 s each on 8 vCPUs (AMD EPYC, Intel Xeon).", "DD-RSH-CAM band edges of the host in our DFT code (10 atoms): 30 s on 16 vCPUs (AMD EPYC).", "DD-RSH-CAM relaxation of the host's own cell in our DFT code (10 atoms): 66 s on 8 vCPUs (AMD EPYC).", "DD-RSH-CAM band edges of the host in our DFT code (10 atoms): 181 s on 8 vCPUs (Intel Xeon).", "HSE06 single point of a reference in our DFT code, 2 runs (2 to 12 atoms): 18 to 28 s each on 8 vCPUs (AMD EPYC).", "r²SCAN+rVV10 single point, with a search for lower states, in our DFT code, 3 runs (50 atoms): 62 to 95 s each on 8 vCPUs (Intel Xeon).", "r²SCAN+rVV10 single point of a reference in our DFT code, 2 runs (2 to 12 atoms): 3 to 7 s each on 8 vCPUs (AMD EPYC, Intel Xeon)."]}